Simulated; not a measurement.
{"series": "The H–Zr system: Hall coefficients", "what_changes": "the structure, and the share of Zr where the formulas differ", "about": "These values are gathered from the members' own records, and the series may have further members that aren't given here. A pair of members is compared in the methods that have both. The methods disagree on it if two put it in opposite orders, each by more than any stated margin, and it's otherwise too close to tell if one is within that margin. Signs are counted likewise. A percentage is null where the mean size is within the margin. Agreement between methods doesn't show that they're right.", "quantities": [{"quantity": "the mean weak-field Hall coefficient at 295 K, for equal mean free paths, in 1e-10 m³/C", "methods_and_checks": ["Plane-wave PAW DFT, on perfect crystals at zero pressure, some of which may really be disordered, or stable only at another pressure or temperature. The main method is r²SCAN. Every method takes the main one's 0 K lattice. The transport is semiclassical, and the scattering isn't calculated: all states are assumed to have equal paths. The mean is a third of the Hall tensor's trace, and is negative for electrons. Our Hall coefficients missed their lab check, which was fixed beforehand for equal paths. In 15 nonmagnetic compounds at room temperature, two of them silicides and none an aluminide, the main method's differed from the measured ones by a median 59%, with one sign wrong, and 5 of 14 elements' signs were wrong too. For equal times the compounds' differed by 57%, with no sign wrong. With the phonons' own scattering they differed by 39%, with no sign wrong, in the 14 that gave a value. Most of the measurements are of films or were read off figures, and three doubtful ones were left out. Other studies of three of our worst misses, which we looked for only afterwards, differ from those used by up to tenfold and lie nearer to ours, so these figures may overstate our errors up to twofold."], "members": [{"member": "ZrH2 (Fm-3m)", "note": "Its lattice has imaginary harmonic phonons at 295 K in r²SCAN, PBEsol and RPBE, of up to 5.9i meV. Whether the real crystal keeps this structure wasn't calculated.", "r²SCAN": -1.43, "PBEsol": -1.28, "LAK": -1.63, "HSE06": -2.15, "r²SCAN with spin–orbit coupling": -1.35}, {"member": "ZrH2 (I4/mmm)", "note": "In r²SCAN its bands' parts of the mean Hall coefficient for equal paths nearly cancel, so unequal scattering could change even its sign.", "r²SCAN": -3.85, "PBEsol": -3.81, "LAK": -3.93, "HSE06": -4.12, "r²SCAN with spin–orbit coupling": -3.95}, {"member": "ZrH (P4_2/mmc)", "note": "In HSE06 the program warned of a possible lower state, with a gap or unpaired spins, though true metals can get that warning too. None was searched for. The mean Hall coefficient's sign depends on the scattering: r²SCAN's for equal paths is the opposite of that for the phonons' own scattering in r²SCAN, PBEsol and RPBE, and so may be wrong. In r²SCAN its bands' parts of the mean Hall coefficient for equal paths nearly cancel, so unequal scattering could change even its sign. In r²SCAN its ρλ differs 2.4-fold between directions, so a polycrystal's Hall coefficient can lie far from this mean.", "r²SCAN": -0.118, "PBEsol": -0.168, "LAK": -0.294, "HSE06": -0.83, "r²SCAN with spin–orbit coupling": -0.139}], "agreement": {"margin": 0.05, "all methods": {"on_each_member's_sign": {"agree": 3, "disagree": 0}, "on_each_pair's_order": {"agree": 3, "disagree": 0}}, "PBEsol against r²SCAN": {"on_each_member's_sign": {"agree": 3, "disagree": 0}, "on_each_pair's_order": {"agree": 3, "disagree": 0}, "mean_difference": 0.0467, "mean_absolute_difference_as_percent_of_the_mean_size": 4.4, "mean_absolute_difference_in_changes_between_members_as_percent_of_their_mean_size": 5.4}, "LAK against r²SCAN": {"on_each_member's_sign": {"agree": 3, "disagree": 0}, "on_each_pair's_order": {"agree": 3, "disagree": 0}, "mean_difference": -0.152, "mean_absolute_difference_as_percent_of_the_mean_size": 8.4, "mean_absolute_difference_in_changes_between_members_as_percent_of_their_mean_size": 3.2}, "HSE06 against r²SCAN": {"on_each_member's_sign": {"agree": 3, "disagree": 0}, "on_each_pair's_order": {"agree": 3, "disagree": 0}, "mean_difference": -0.567, "mean_absolute_difference_as_percent_of_the_mean_size": 31.5, "mean_absolute_difference_in_changes_between_members_as_percent_of_their_mean_size": 12.1}, "r²SCAN with spin–orbit coupling against r²SCAN": {"on_each_member's_sign": {"agree": 3, "disagree": 0}, "on_each_pair's_order": {"agree": 3, "disagree": 0}, "mean_difference": -0.0137, "mean_absolute_difference_as_percent_of_the_mean_size": 3.7, "mean_absolute_difference_in_changes_between_members_as_percent_of_their_mean_size": 4.8}}}, {"quantity": "the mean weak-field Hall coefficient at 295 K, for equal relaxation times, in 1e-10 m³/C", "methods_and_checks": ["Plane-wave PAW DFT, on perfect crystals at zero pressure, some of which may really be disordered, or stable only at another pressure or temperature. The main method is r²SCAN. Every method takes the main one's 0 K lattice. The transport is semiclassical, and the scattering isn't calculated: all states are assumed to have equal times. The mean is a third of the Hall tensor's trace, and is negative for electrons. Our Hall coefficients missed their lab check, which was fixed beforehand for equal paths. In 15 nonmagnetic compounds at room temperature, two of them silicides and none an aluminide, the main method's differed from the measured ones by a median 59%, with one sign wrong, and 5 of 14 elements' signs were wrong too. For equal times the compounds' differed by 57%, with no sign wrong. With the phonons' own scattering they differed by 39%, with no sign wrong, in the 14 that gave a value. Most of the measurements are of films or were read off figures, and three doubtful ones were left out. Other studies of three of our worst misses, which we looked for only afterwards, differ from those used by up to tenfold and lie nearer to ours, so these figures may overstate our errors up to twofold."], "members": [{"member": "ZrH2 (Fm-3m)", "note": "Its lattice has imaginary harmonic phonons at 295 K in r²SCAN, PBEsol and RPBE, of up to 5.9i meV. Whether the real crystal keeps this structure wasn't calculated.", "r²SCAN": -1.3, "PBEsol": -1.73, "LAK": -0.982, "HSE06": -1.2, "r²SCAN with spin–orbit coupling": -1.36}, {"member": "ZrH2 (I4/mmm)", "note": "In r²SCAN its bands' parts of the mean Hall coefficient for equal paths nearly cancel, so unequal scattering could change even its sign.", "r²SCAN": -7.03, "PBEsol": -6.67, "LAK": -7.28, "HSE06": -7.53, "r²SCAN with spin–orbit coupling": -7.33}, {"member": "ZrH (P4_2/mmc)", "note": "In HSE06 the program warned of a possible lower state, with a gap or unpaired spins, though true metals can get that warning too. None was searched for. The mean Hall coefficient's sign depends on the scattering: r²SCAN's for equal paths is the opposite of that for the phonons' own scattering in r²SCAN, PBEsol and RPBE, and so may be wrong. In r²SCAN its bands' parts of the mean Hall coefficient for equal paths nearly cancel, so unequal scattering could change even its sign. In r²SCAN its ρλ differs 2.4-fold between directions, so a polycrystal's Hall coefficient can lie far from this mean.", "r²SCAN": -0.565, "PBEsol": -0.673, "LAK": -0.173, "HSE06": 0.411, "r²SCAN with spin–orbit coupling": -0.613}], "agreement": {"margin": 0.05, "all methods": {"on_each_member's_sign": {"agree": 2, "disagree": 1}, "on_each_pair's_order": {"agree": 3, "disagree": 0}}, "PBEsol against r²SCAN": {"on_each_member's_sign": {"agree": 3, "disagree": 0}, "on_each_pair's_order": {"agree": 3, "disagree": 0}, "mean_difference": -0.0593, "mean_absolute_difference_as_percent_of_the_mean_size": 10.1, "mean_absolute_difference_in_changes_between_members_as_percent_of_their_mean_size": 12.2}, "LAK against r²SCAN": {"on_each_member's_sign": {"agree": 3, "disagree": 0}, "on_each_pair's_order": {"agree": 3, "disagree": 0}, "mean_difference": 0.153, "mean_absolute_difference_as_percent_of_the_mean_size": 10.8, "mean_absolute_difference_in_changes_between_members_as_percent_of_their_mean_size": 9.9}, "HSE06 against r²SCAN": {"on_each_member's_sign": {"agree": 2, "disagree": 1}, "on_each_pair's_order": {"agree": 3, "disagree": 0}, "mean_difference": 0.192, "mean_absolute_difference_as_percent_of_the_mean_size": 17.7, "mean_absolute_difference_in_changes_between_members_as_percent_of_their_mean_size": 22.8}, "r²SCAN with spin–orbit coupling against r²SCAN": {"on_each_member's_sign": {"agree": 3, "disagree": 0}, "on_each_pair's_order": {"agree": 3, "disagree": 0}, "mean_difference": -0.136, "mean_absolute_difference_as_percent_of_the_mean_size": 4.6, "mean_absolute_difference_in_changes_between_members_as_percent_of_their_mean_size": 3.9}}}, {"quantity": "the mean weak-field Hall coefficient at 295 K, for the phonons' own scattering, in 1e-10 m³/C", "methods_and_checks": ["Plane-wave PAW DFT, on perfect crystals at zero pressure, some of which may really be disordered, or stable only at another pressure or temperature. The main method is r²SCAN. The linearised Boltzmann equation was solved at 295 K, at each functional's own 0 K lattice and without spin–orbit coupling, with harmonic phonons and their couplings from density-functional perturbation theory. It leaves out thermal expansion, anharmonicity, defects and all other scattering. The mean is a third of the Hall tensor's trace, and is negative for electrons. Our Hall coefficients missed their lab check, which was fixed beforehand for equal paths. In 15 nonmagnetic compounds at room temperature, two of them silicides and none an aluminide, the main method's differed from the measured ones by a median 59%, with one sign wrong, and 5 of 14 elements' signs were wrong too. For equal times the compounds' differed by 57%, with no sign wrong. With the phonons' own scattering they differed by 39%, with no sign wrong, in the 14 that gave a value. Most of the measurements are of films or were read off figures, and three doubtful ones were left out. Other studies of three of our worst misses, which we looked for only afterwards, differ from those used by up to tenfold and lie nearer to ours, so these figures may overstate our errors up to twofold."], "members": [{"member": "ZrH2 (Fm-3m)", "note": "Its lattice has imaginary harmonic phonons at 295 K in r²SCAN, PBEsol and RPBE, of up to 5.9i meV. Whether the real crystal keeps this structure wasn't calculated. There's no value in r²SCAN, PBEsol and RPBE."}, {"member": "ZrH2 (I4/mmm)", "r²SCAN": -8.04, "PBEsol": -7.9, "RPBE": -8.03}, {"member": "ZrH (P4_2/mmc)", "note": "In HSE06 the program warned of a possible lower state, with a gap or unpaired spins, though true metals can get that warning too. None was searched for. In r²SCAN its ρλ differs 2.4-fold between directions, so a polycrystal's Hall coefficient can lie far from this mean.", "r²SCAN": 1.06, "PBEsol": 0.65, "RPBE": 0.949}], "agreement": {"margin": 0.05, "all methods": {"on_each_member's_sign": {"agree": 2, "disagree": 0}, "on_each_pair's_order": {"agree": 1, "disagree": 0}}, "PBEsol against r²SCAN": {"on_each_member's_sign": {"agree": 2, "disagree": 0}, "on_each_pair's_order": {"agree": 1, "disagree": 0}, "mean_difference": -0.135, "mean_absolute_difference_as_percent_of_the_mean_size": 6.0, "mean_absolute_difference_in_changes_between_members_as_percent_of_their_mean_size": 6.0}, "RPBE against r²SCAN": {"on_each_member's_sign": {"agree": 2, "disagree": 0}, "on_each_pair's_order": {"agree": 1, "disagree": 0}, "mean_difference": -0.0505, "mean_absolute_difference_as_percent_of_the_mean_size": 1.3, "mean_absolute_difference_in_changes_between_members_as_percent_of_their_mean_size": 1.3}}}, {"quantity": "the transverse magnetoresistance at 295 K, in 10 T and for a path of 10 nm, in %", "methods_and_checks": ["Plane-wave PAW DFT, on perfect crystals at zero pressure, some of which may really be disordered, or stable only at another pressure or temperature. The main method is r²SCAN. Every method takes the main one's 0 K lattice. The transport is semiclassical, and the scattering isn't calculated: all states are assumed to have equal paths. It's a mean over three axes at right angles, and has no lab check."], "members": [{"member": "ZrH2 (Fm-3m)", "note": "Its lattice has imaginary harmonic phonons at 295 K in r²SCAN, PBEsol and RPBE, of up to 5.9i meV. Whether the real crystal keeps this structure wasn't calculated.", "r²SCAN": 0.53, "PBEsol": 0.55, "LAK": 0.51, "HSE06": 0.44, "r²SCAN with spin–orbit coupling": 0.55}, {"member": "ZrH2 (I4/mmm)", "r²SCAN": 1.6, "PBEsol": 1.6, "LAK": 1.6, "HSE06": 1.6, "r²SCAN with spin–orbit coupling": 1.5}, {"member": "ZrH (P4_2/mmc)", "note": "In HSE06 the program warned of a possible lower state, with a gap or unpaired spins, though true metals can get that warning too. None was searched for.", "r²SCAN": 1.1, "PBEsol": 0.77, "LAK": 1.3, "HSE06": 1.4, "r²SCAN with spin–orbit coupling": 1.1}], "agreement": {"margin": 0.01, "all methods": {"on_each_member's_sign": {"agree": 3, "disagree": 0}, "on_each_pair's_order": {"agree": 3, "disagree": 0}}, "PBEsol against r²SCAN": {"on_each_member's_sign": {"agree": 3, "disagree": 0}, "on_each_pair's_order": {"agree": 3, "disagree": 0}, "mean_difference": -0.103, "mean_absolute_difference_as_percent_of_the_mean_size": 10.8, "mean_absolute_difference_in_changes_between_members_as_percent_of_their_mean_size": 32.7}, "LAK against r²SCAN": {"on_each_member's_sign": {"agree": 3, "disagree": 0}, "on_each_pair's_order": {"agree": 3, "disagree": 0}, "mean_difference": 0.06, "mean_absolute_difference_as_percent_of_the_mean_size": 6.8, "mean_absolute_difference_in_changes_between_members_as_percent_of_their_mean_size": 20.6}, "HSE06 against r²SCAN": {"on_each_member's_sign": {"agree": 3, "disagree": 0}, "on_each_pair's_order": {"agree": 3, "disagree": 0}, "mean_difference": 0.07, "mean_absolute_difference_as_percent_of_the_mean_size": 12.1, "mean_absolute_difference_in_changes_between_members_as_percent_of_their_mean_size": 36.4}, "r²SCAN with spin–orbit coupling against r²SCAN": {"on_each_member's_sign": {"agree": 3, "disagree": 0}, "on_each_pair's_order": {"agree": 3, "disagree": 0}, "mean_difference": -0.0267, "mean_absolute_difference_as_percent_of_the_mean_size": 3.7, "mean_absolute_difference_in_changes_between_members_as_percent_of_their_mean_size": 11.2}}}]}